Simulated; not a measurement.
{"formula": "Tl2ReF6", "space_group": "P-3m1", "property": "relaxed structure and formation energy", "method": {"name": "r²SCAN", "program": "our DFT code", "known_error": "On oxides and halides in our tests, it missed measured formation enthalpies by 0.07 eV per atom and volumes by 1% on average. Its competing phases and elements may have used any of our builds. Put on one zero, their energies agreed within 0.13 meV per atom in nine of ten, but about one magnetic run in fifty ended in another state."}, "notes": ["A learned potential took the relaxation's first steps, and DFT finished it. No distortion of lower symmetry was looked for, except any that an order of spins or orbitals brings, so the crystal may be unstable against one.", "The values with spin–orbit coupling rest on a further run, with no atom moved and the spins started along c. All the others leave it out. In our tests on six compounds, our DFT code and VASP differed by 0.01 eV per atom on average in the coupling's effect on the formation energy.", "The hull is built from a list of measured and predicted phases of these elements, in the same method. Most of those were relaxed by a learned potential and then loosely by DFT, which in a few left the potential's cell as it was.", "In our tests the cohesive energies of 22 transition metals missed by 0.4 eV per atom on average, and a compound carries its elements' errors in proportion.", "Without spin–orbit coupling, which lowers free atoms of Tl, Pb, Bi and Po, the cohesive energy is too high.", "The formation energy is relative to hcp Tl, hcp Re and F₂ molecules.", "Our list of phases has no other structure of this formula, so none was compared.", "Its gap is called direct or indirect in the zone of the magnetic cell, which is twice as large as the crystal's primitive cell and folds its bands.", "With spin–orbit coupling a gap in r²SCAN is usually too narrow, so it needn't be nearer the real one than the gap without.", "The magnetic orders were compared without spin–orbit coupling, which is strong on Re, and can change which is lowest.", "r²SCAN can choose the wrong magnetic order, or give one to a crystal that really has none."], "caution": "Some of these results are doubtful; see the notes after them.", "structure": {"cell": {"a": 6.037, "c": 4.738}, "sites": [["Tl", "2d", "1/3", "2/3", 0.3005], ["Re", "1a", 0, 0, 0], ["F", "6i", 0.1579, 0.8421, 0.7755]], "relaxed_in": "r²SCAN", "before_relaxation": {"source": "a calculated one, made by putting other elements into a structure from the Materials Project or the Crystallography Open Database and relaxing it with the learned potential PET-OMat", "space_group": "P-3m1", "cell": {"a": 6.153, "c": 4.923}, "sites": [["Tl", "2d", "1/3", "2/3", 0.3091], ["Re", "1a", 0, 0, 0], ["F", "6i", 0.1561, 0.8439, 0.7788]]}}, "values": {"formation_energy_eV_per_atom": -2.245, "energy_above_hull_meV_per_atom": 0, "cohesive_energy_eV_per_atom": 4.13, "band_gap_eV": 2.61, "gap_is_direct": false, "least_direct_gap_eV": 2.64, "density_g_per_cm3": 7.87, "volume_Å3_per_atom": 16.61, "magnetic_order": "antiferromagnetic", "kind_of_order_is_decided_in_this_method": true, "net_moment_μB_per_formula_unit": 0.0, "formation_energy_with_spin_orbit_eV_per_atom": -2.192, "band_gap_with_spin_orbit_eV": 2.27, "dimensions_of_bonding": 3, "is_polar": false, "nearest_neighbours_Å": {"Re–F": 1.96, "Tl–F": 2.9}, "neighbours": {"Tl": "12 F (3 at 2.90, 6 at 3.04 and 3 at 3.09 Å) [TlF₁₂ anticuboctahedron]", "Re": "6 F at 1.96 Å [ReF₆ octahedron, angles 87 to 93°]", "F": "1 Re at 1.96 Å and 4 Tl (1 at 2.90, 2 at 3.04 and 1 at 3.09 Å)"}, "shortest_distances_of_other_pairs_Å": {"Tl–Re": 3.76, "Tl–Tl": 3.96}, "lowest_mixture_of_other_formulas": [{"formula": "Tl2ReF7", "space_group": "C2/c", "share_of_atoms": 0.889, "formation_energy_eV_per_atom": -2.265, "structure_is_from": "Alexandria"}, {"formula": "TlF", "space_group": "Pbcm", "share_of_atoms": 0.089, "formation_energy_eV_per_atom": -1.882, "structure_is_from": "the Materials Project"}, {"formula": "Re", "share_of_atoms": 0.022}], "energy_above_that_mixture_meV_per_atom": -65}, "notes_on_the_results": {"notes": ["The lowest orders that were compared lie within 1 meV per magnetic atom of each other, so in this method the crystal would order only below about 10 K, if at all, unless other pairs of spins couple more strongly.", "Through its 12 F, Tl shares faces with 8 Tl and 3 Re, and corners with 6 Tl and 3 Re. Through its 6 F, Re shares faces with 6 Tl, and corners with 6 Tl.", "The relaxed crystal is itself among the listed phases, one from OQMD.", "Without a U, the gap in r²SCAN of a compound with moments on an open d shell can be several times too narrow."]}, "run_times": {"relaxation_and_ground_state": ["Our DFT code, r²SCAN single point, 7 runs: from 3 s (9 atoms, 60 k-points, light settings) to 8 s (9 atoms, 80 k-points, spin-polarised) on 4 vCPUs (AMD EPYC), summing to 33 s.", "Our DFT code, r²SCAN relaxation (9 atoms, 80 k-points, spin-polarised, 7 steps): 8 s on 4 vCPUs (AMD EPYC).", "Our DFT code, r²SCAN relaxation, 3 runs (spin-polarised, 2 steps): from 7 s (9 atoms, 252 k-points) to 11 s (18 atoms, 144 k-points) on 16 vCPUs (AMD EPYC), summing to 25 s.", "Our DFT code, r²SCAN single point with band energies, 3 runs (18 atoms, 144 k-points, spin-polarised): from 13 s (bands at 15 k-points) to 28 s (bands at 83 k-points) on 16 vCPUs (AMD EPYC), summing to 58 s.", "Our DFT code, r²SCAN single point with band energies (18 atoms, 24 k-points, bands at 10 k-points, spin-polarised): 16 s on 4 vCPUs (AMD EPYC).", "Our DFT code, r²SCAN+SOC single point with band energies, 2 runs (18 atoms, 24 k-points): 18 s (bands at 10 k-points) and 22 s (with a search for the band edges over many further k-points) on 16 vCPUs (AMD EPYC).", "Together these used 37 vCPU-minutes."]}}